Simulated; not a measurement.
{"formula": "CaZnAl", "space_group": "Imm2", "property": "optical response and colour of a metal", "method": {"name": "r²SCAN", "program": "dft", "known_error": "In our tests on 21 metals, its reflectance near 633 nm missed the measured one by 4 percentage points in the median, but by 19 to 28 in copper, TiN and AuAl₂, and in an earlier test by 38 in VN."}, "notes": ["The spectrum is that of independent particles, without local fields or spin–orbit coupling. The free electrons' damping isn't calculated, but taken as 0.1 eV. The transitions between bands are smeared by 0.1 eV, and their lifetimes, which would smooth peaks and dips, are left out.", "A reflectance is a flat surface's at normal incidence, and the colour is that of its mirror reflection in daylight. They and ε are means over polarisations. The film is free-standing and has that mean ε, and the sunlight is AM1.5G. The sphere is far smaller than the wavelength, and a value for a range is a mean over photon energy.", "The lowest plasmon is taken as the first energy at which ε₁ rises through zero with an ε₂ under 2, or under 5 if that zero is sharp. The strongest peak of energy loss can lie far higher. Over 8 eV ε₁ often grazes zero, so the plasmon can be many eV wide, and another zero could have counted. Its energy hasn't been tested against measurement."], "structure": {"cell": {"a": 4.536, "b": 7.285, "c": 7.837}, "sites": [["Ca", "2a", 0, 0, 0], ["Ca", "2b", 0, 0.5, 0.0792], ["Zn", "4d", 0, 0.2061, 0.3761], ["Al", "4d", 0, 0.3064, 0.7067]], "relaxed_in": "r²SCAN", "starting_structure": "a guess, made by putting other elements into another crystal's structure, and relaxing or resizing it with learned potentials"}, "values": {"unscreened_plasma_energy_of_free_electrons_eV": 3.98, "least_unscreened_plasma_energy_over_polarisations_eV": 3.69, "polarisation_of_plasmon_and_onset": "along a", "lowest_plasmon_eV": 12.47, "interband_onset_eV": null, "reflectance_percent": {"450 nm": 58, "550 nm": 62, "633 nm": 64, "650 nm": 63}, "permittivity_at_633_nm": {"ε1": -7.8, "ε2": 26}, "interband_ε2": {"0.5 eV": 22, "0.75 eV": 41, "1 eV": 35, "1.25 eV": 29, "1.5 eV": 26, "2 eV": 24, "3 eV": 10, "5 eV": 4.5}, "plasmonic_quality_−ε1/ε2_at_633_nm": 0.3, "colour_CIELAB": {"L*": 83, "a*": 0, "b*": 4, "C*": 4}, "sunlight_absorbed_by_an_opaque_piece_percent": 40, "daylight_through_a_10_nm_film_percent": 22, "width_of_hyperbolic_range_eV": 0.0, "absorption_of_a_small_sphere_in_water_um2_per_um3": {"400 to 700 nm": 18, "700 to 1350 nm": 4.8}, "mean_interband_ε2_from_800_to_2500_nm": 32}, "ground_state": {"method": "r²SCAN", "program": "dft", "energy_above_hull_meV_per_atom": 0, "magnetic_order": "none"}, "notes_on_the_results": {"notes": ["The free electrons' plasma energy is 3.98 eV (4.4 along a, 3.7 along b and 3.8 along c). The plasmon is given for light polarised along a, where the crystal conducts best. With the transitions between bands, the lowest plasmon lies at 12.47 eV, where that polarisation's ε₁ rises through zero and ε₂, with the free electrons' part, is 0.25.", "Up to 8 eV, the mean ε₂ of the transitions between bands has a local peak of 41 at 0.8 eV. For light polarised along a, the ε₂ of the transitions between bands is already over 1 at 0.3 eV, the lowest energy that is looked at, so no onset is given. A clear window, in which it stays under 1 just above the plasmon, is looked for only where the plasmon lies under 5 eV.", "At 633 nm, depending on the polarisation, it reflects 60% along a, 66% along b and 65% along c, a contrast of 6 points.", "The absorption of a small sphere of it in water has no strong, clear peak between 0.5 and 5 eV, but rises to 116 μm² per μm³ by 5 eV. The sphere's plasmon needs ε₁ near −3.5 and a small ε₂.", "From 0.50 eV to 1.83 eV, ε₁ is negative for one polarisation and positive for another. But to count as hyperbolic it has to be larger in size than ε₂ in both, and no such range is 0.05 eV wide. Within that stretch it comes nearest at 1.60 eV, where ε is −5.9 + 21i along a, 1.9 + 30i along b and 8.5 + 27i along c."]}, "run_times": {"this_property": ["r²SCAN single point with independent-particle optics (6 atoms, 500 k-points, 48 empty bands, k·p interpolation between the k-points): 9.6 min on 4 vCPUs (AMD EPYC)."]}}